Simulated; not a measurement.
{"formula": "Fe2Mo2O7(SeO3)2·H2O", "space_group": "C2/c", "property": "refractive index and optical absorption", "method": {"name": "r²SCAN+U by independent particles, moved to HSE06's gap, without excitons, local fields, phonons or spin–orbit coupling", "program": "dft", "known_error": "We have no test on magnets, and in our tests on 54 other crystals with direct gaps over 1.2 eV, it missed the refractive index measured below the gap by 3% on average."}, "notes": ["In a magnet one shift for all transitions is crude, and those within an ion's own shell, which colour many such crystals, are missing.", "The onsets share the error of HSE06's gap. In our tests on 44 magnetic insulators of 3d metals, HSE06 missed the measured gap, mostly an edge of absorption, by 0.7 eV on average, and was usually too wide.", "The remaining notes are on the crystal's structure and ground state.", "In our tests on oxides, the gap in r²SCAN with a U missed measured ones by 0.5 eV on average, and was about as often too wide as too narrow.", "r²SCAN+U can choose the wrong magnetic order, or give one to a crystal that really has none."], "values": {"refractive_index_at_long_wavelengths": 2.08, "electronic_permittivity": 4.32, "refractive_index_at_589_nm": 2.16, "refractive_index_at_589_nm_by_polarisation": {"nearly perpendicular to the ab plane": 2.05, "along b": 2.21, "at 9° from a": 2.22}, "birefringence_at_long_wavelengths": 0.159, "birefringence_at_589_nm": 0.172, "abbe_number": 18, "onset_of_direct_absorption_at_1_per_μm_eV": 3.57, "onset_above_band_gap_eV": 0.03, "onset_of_direct_absorption_at_10_per_μm_eV": 3.8, "direct_absorption_at_589_nm_per_μm": 0, "efficiency_of_an_ideal_solar_cell_0.5_μm_thick_by_direct_absorption_percent": 1.0}, "structure": {"cell": {"a": 19.921, "b": 5.473, "c": 13.501, "beta": 132.24}, "sites": [["Fe", "8f", 0.2322, 0.1498, 0.3739], ["Mo", "8f", 0.1045, 0.1411, 0.9126], ["H", "8f", 0.0319, 0.2853, 0.2345], ["Se", "8f", 0.1234, 0.3511, 0.6738], ["O", "4e", 0, 0.1797, 0.25], ["O", "4e", 0, 0.7107, 0.25], ["O", "8f", 0.065, 0.0655, 0.987], ["O", "8f", 0.1322, 0.3903, 0.2517], ["O", "8f", 0.1417, 0.1283, 0.7817], ["O", "8f", 0.1688, 0.4024, 0.9978], ["O", "8f", 0.1891, 0.1083, 0.4769], ["O", "8f", 0.2252, 0.3282, 0.7187]], "relaxed_in": "r²SCAN+U (U = 2.5 eV on Fe and 2.7 eV on Mo)", "starting_structure": "a calculated one from the Materials Project"}, "ground_state": {"method": "r²SCAN+U", "program": "dft", "energy_above_hull_meV_per_atom": 0, "magnetic_order": "antiferromagnetic"}, "notes_on_the_results": {"notes": ["Every transition is moved up by 0.91 eV, which makes the least direct gap 3.56 eV, as in HSE06. That is also its band gap, to within 0.02 eV.", "The transition across r²SCAN+U's least direct gap is weak: its Kane energy 2|p|²/m is 0.02 eV, as a mean over polarisations. The first transition at that point whose mean Kane energy is 1 eV or more lies 1.33 eV higher.", "The polarisations' onsets lie close together: their spread, from where one reaches 1 per μm to where all do, is 0.06 eV.", "Up to 11 eV, the mean ε₂, smoothed by 0.1 eV, has peaks of 1.2 at 3.9 eV, 5.5 at 5.8 eV and 4.2 at 8.7 eV."]}, "run_times": {"this_property": ["HSE06 single point with band energies (88 atoms, 8 k-points, bands at 3 k-points, spin-polarised): 3.2 min on 32 vCPUs (AMD EPYC).", "r²SCAN+U single point with independent-particle optics (88 atoms, 48 k-points, 24-point k-mesh for the optics, 678 bands, k·p interpolation between the k-points, spin-polarised): 11 min on 16 vCPUs (AMD EPYC).", "r²SCAN+U single point with independent-particle optics (88 atoms, 48 k-points, 1 k-point for the optics, 211 empty bands, spin-polarised): 6.8 min on 32 vCPUs (AMD EPYC).", "Together these used 8.3 vCPU-hours."]}}